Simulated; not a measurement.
{"property": "formation energy and charge levels of a defect in a 2D semiconductor or insulator", "host": "monolayer MoSe₂ (2H)", "formula": "MoSe2", "defect": "Tl on a site of Mo", "symbol": "Tl_Mo", "series": ["Atoms on a site of Mo, in monolayer MoSe₂, with what is put in changing", "Monolayers with Tl on the site of a cation, with the host changing"], "method": "Plane-wave PAW DFT in our DFT code, on a free-standing monolayer that repeats only in its plane, with no symmetry and no vibrations. r²SCAN+rVV10 made 69 rough relaxations in a cell of 48 sites at one k-point, from different sites, remade bonds, random moves and net spins, and from the lowest neutral shapes among 120 relaxations in a learned potential. The search had no starts from the learned potential PET-MAD. In 3,051 other cases its starts gave a neutral form over 0.1 eV (4% of a typical gap) below the other first starts' in 1.0%, and such a form of another defect in 2.4%. That test covered only neutral states. r²SCAN+rVV10 relaxed the lowest few at each charge in the main cell of 108 sites at Γ, and HSE06, which has no dispersion here, relaxed the lowest few of those, and each charge's shape at the next. r²SCAN+rVV10 also tried HSE06's lowest. rev-vdW-DF2 relaxed only r²SCAN+rVV10's lowest, or failing that HSE06's. Each of these three functionals has its own lattice, which is held. Forces were brought under 0.025 eV/Å. The charges from −2 to +2 were tried. The screened hybrid is a single point on HSE06's structure. It is r²SCAN with a share of exact exchange that follows the sheet's calculated screening, from 6% at short range to 100% at long range. Spin–orbit coupling is only in the values that name it, which are single points with any moment along the normal. Each listed charge's lowest state in the main cell was tested by our DFT code's search for lower electronic states. A charged cell is corrected to a lone defect by our own form of the dielectric-slab correction (after Komsa and others, Phys. Rev. X 4, 031044), with r²SCAN+rVV10's static polarisabilities and the far atoms' potentials.", "lab_check_and_known_error": "This kind missed its lab check for levels, sites and ionisation energies, and passed it for the type of doping. The levels were measured by tunnelling in Mo and W dichalcogenides on substrates, while these sheets are free, and are themselves uncertain by 0.1 to 0.35 eV. With spin–orbit shifts added, HSE06's one-electron levels missed 21 measured depths by 0.30 eV on average (14% of the gap, against a mark of 10%), mostly by being shallower, and ordered 87% of clearly different pairs rightly. Its charge transition levels missed 12 by 0.29 eV (15%), the screened hybrid's by 0.27 (14%), and both ordered only 55% rightly. HSE06 had the measured type of doping in 24 of 26 cases, and the site, shape or spin in 10 of 14, some of them measured on thicker crystals, and two hosts' ionisation energies missed by 3% on average. Before doubtful measurements were set aside those were 25 of 29, 10 of 15 and, for three hosts, 6%. No formation energy was checked against a measurement. In r²SCAN+rVV10, and mostly in Mo and W dichalcogenides, a cell about twice as large moved formation energies and levels by 0.02 eV on average (under 1% of the mean energy or gap), though a shallow carrier's can move by 0.2. In that functional VASP repeated 49 formation energies to 0.02 eV on average (0.7% of their mean size), and 99 levels to under 0.01 eV (0.3% of the gap). In 59 cases from across this kind, a search with three times the starts found an HSE06 state that was over 0.1 eV lower (4% of a typical gap) at 10 of 195 charges, by up to 0.85 eV, though at none in a Mo or W dichalcogenide.", "definitions": "A defect counts as named while its guests stay near their sites and no other atom leaves its own by most of a bond. Other defects of the same atoms, such as swaps, weren't searched in full. Charge transition levels are thermodynamic, between the lowest shapes and spins found at each charge, and include the weakly screened energy of charging a sheet in vacuum. Of the band gaps, only the screened hybrid's and G₀W₀'s have that energy too, so a level just beyond another method's edge (a negative depth) can be inside a free sheet's gap. The screened hybrid's depths can be a few tenths of an eV too large, as its gap is mostly wider than G₀W₀'s and lacks spin–orbit coupling. A substrate or a dielectric would narrow the gap, and make donors and acceptors shallower. A carrier spreads over the cell if its mean weight on the outer half of the atoms is over 60% of that on all. A charge that is only such a carrier isn't counted, and a method that doesn't hold a charge has no value for its levels. A defect that is positive at mid-gap acts as a donor, and one that is negative as an acceptor, while a neutral one may still be a deep trap. There two charges are given where a level lies within 0.1 eV, and a neutral defect's spread carrier counts as given up. The screening length is 2π times the in-plane polarisability. One-electron levels are Kohn–Sham eigenvalues above that method's valence band, aligned by the far atoms with no charge correction. They're among the ten bands on either side of the last filled one, less those that spread over the cell. Without spin or spin–orbit coupling each holds two electrons. HSE06's solid reservoirs have r²SCAN+rVV10's cells, which are scaled to its own minimum unless they hold layers, chains or molecules. In a limit that is rich in one of the host's elements, the monolayer sets the other's, and no further compound is considered. A method in which the monolayer is unstable against its elements has no such limits. Heights count from the bent sheet, and nearest atoms are in Å from the defect's middle, with z along the normal. Moments are Hirshfeld's. A small v is a vacancy.", "notes": ["Tl_Mo(+1) has another spin within 0.05 eV in HSE06, so its spin is undecided.", "Tl_Mo(0) has another spin within 0.05 eV in HSE06, so its spin is undecided.", "Tl_Mo(-1) has another spin within 0.05 eV in HSE06, so its spin is undecided.", "Tl_Mo(-1) has opposed moments in HSE06, which favours them, so it may be a broken-symmetry stand-in for the true spin state. Its largest moment is 0.5 μB there, and 0.5 in r²SCAN+rVV10.", "Tl_Mo(-2) has opposed moments in HSE06, which favours them, so it may be a broken-symmetry stand-in for the true spin state. Its largest moment is 0.6 μB there, and 0.5 in r²SCAN+rVV10.", "In r²SCAN+rVV10 the level to the charge +2 lies well inside the valence band, and isn't listed.", "In HSE06 the charge +1 is stable over less than 0.15 eV, which is within the method's error.", "In HSE06 the charge -2 is stable over less than 0.15 eV, which is within the method's error."], "host_values": {"lattice_constants_Å": {"HSE06": [3.281], "r²SCAN+rVV10": [3.304], "rev-vdW-DF2": [3.304]}, "bonds_in_HSE06_Å": {"Mo–Se": [2.51]}, "band_gap_eV": {"HSE06": 1.98, "screened hybrid": 2.44, "r²SCAN+rVV10": 1.57, "rev-vdW-DF2": 1.49, "r²SCAN+rVV10 with spin–orbit coupling": 1.46, "G₀W₀ from r²SCAN, on HSE06's structure": 2.18}, "valence_band_from_the_vacuum_eV": {"HSE06": -5.72, "screened hybrid": -5.99, "r²SCAN+rVV10": -5.58, "rev-vdW-DF2": -5.53, "r²SCAN+rVV10 with spin–orbit coupling": -5.48}, "static_screening_length_in_r²SCAN+rVV10_Å": 49.5, "carriers_trapped_by_the_perfect_sheet": {"about": "In the same cells and methods, the sheet with no defect was searched for a pair of holes or of electrons that traps itself, from joined atoms and broken bonds, and in HSE06 for a single carrier, from a few distortions. A positive depth means that they are lower trapped than in the band, and a negative one that the state is metastable. No barrier to trapping was calculated, and none of this was checked against a measurement.", "states": [{"carriers": "an electron", "structure_in_HSE06": "No bond is made or broken. The largest moment is 0.53 μB, on Mo.", "transition": "(0/-1)", "below_the_conduction_band_eV": {"HSE06": -0.29, "screened hybrid": -0.07}}]}, "formation_energy_eV_per_formula_unit": {"HSE06": -2.31, "r²SCAN+rVV10": -2.05, "rev-vdW-DF2": -1.85}}, "formation_energy_when_neutral_eV": {"from hcp Tl and bcc Mo": {"HSE06": 6.09, "r²SCAN+rVV10": 5.63, "rev-vdW-DF2": 5.77}, "on the two limits": "They are lower bounds, since a guest's own compounds with the host's elements may form first, which can raise them by several eV.", "Mo-rich, with Tl from hcp Tl": {"HSE06": 6.09, "r²SCAN+rVV10": 5.63, "rev-vdW-DF2": 5.77}, "Se-rich, with Tl from hcp Tl": {"HSE06": 3.78, "r²SCAN+rVV10": 3.59, "rev-vdW-DF2": 3.92}}, "charge_with_the_Fermi_level_at_mid_gap": {"HSE06": "0", "screened hybrid": "0", "r²SCAN+rVV10": "0", "rev-vdW-DF2": "0"}, "charges_stable_within_the_gap": {"HSE06": [1, 0, -1, -2], "screened hybrid": [1, 0, -1, -2]}, "charge_transition_levels": [{"transition": "(+1/0)", "from_the_vacuum_eV": {"HSE06": -5.65, "screened hybrid": -5.65, "r²SCAN+rVV10": -5.65, "rev-vdW-DF2": -5.56, "r²SCAN+rVV10 with spin–orbit coupling": -5.62}, "above_the_valence_band_eV": {"HSE06": 0.07, "screened hybrid": 0.34, "r²SCAN+rVV10": -0.07, "rev-vdW-DF2": -0.03, "r²SCAN+rVV10 with spin–orbit coupling": -0.14}, "below_the_conduction_band_eV": {"HSE06": 1.91, "screened hybrid": 2.1, "r²SCAN+rVV10": 1.64, "rev-vdW-DF2": 1.52, "r²SCAN+rVV10 with spin–orbit coupling": 1.61}}, {"transition": "(0/-1)", "from_the_vacuum_eV": {"HSE06": -4.48, "screened hybrid": -4.48, "r²SCAN+rVV10": -4.52, "rev-vdW-DF2": -4.6, "r²SCAN+rVV10 with spin–orbit coupling": -4.52}, "above_the_valence_band_eV": {"HSE06": 1.24, "screened hybrid": 1.51, "r²SCAN+rVV10": 1.06, "rev-vdW-DF2": 0.93, "r²SCAN+rVV10 with spin–orbit coupling": 0.96}, "below_the_conduction_band_eV": {"HSE06": 0.74, "screened hybrid": 0.93, "r²SCAN+rVV10": 0.51, "rev-vdW-DF2": 0.56, "r²SCAN+rVV10 with spin–orbit coupling": 0.5}}, {"transition": "(-1/-2)", "from_the_vacuum_eV": {"HSE06": -3.75, "screened hybrid": -3.74, "r²SCAN+rVV10": -3.78, "rev-vdW-DF2": -3.86, "r²SCAN+rVV10 with spin–orbit coupling": -3.77}, "above_the_valence_band_eV": {"HSE06": 1.97, "screened hybrid": 2.25, "r²SCAN+rVV10": 1.8, "rev-vdW-DF2": 1.68, "r²SCAN+rVV10 with spin–orbit coupling": 1.71}, "below_the_conduction_band_eV": {"HSE06": 0.0, "screened hybrid": 0.19, "r²SCAN+rVV10": -0.23, "rev-vdW-DF2": -0.18, "r²SCAN+rVV10 with spin–orbit coupling": -0.24}}], "agreement_of_the_methods": "HSE06, r²SCAN+rVV10 and rev-vdW-DF2 agree on the sign of the formation energy from the elements, and span 0.46 eV, or 8% of the largest. HSE06, screened hybrid, r²SCAN+rVV10 and rev-vdW-DF2 agree on its charge at mid-gap. From the vacuum, the 4 functionals' (+1/0) levels span 0.09 eV, or 5% of HSE06's gap. From the vacuum, the 4 functionals' (0/-1) levels span 0.12 eV, or 6% of HSE06's gap. From the vacuum, the 4 functionals' (-1/-2) levels span 0.12 eV, or 6% of HSE06's gap.", "states": [{"charge": 1, "method": "HSE06", "net_spin_μB": 2, "structure": "One Tl lies on a site of Mo, with 6 Se at 2.73 (×2) and 2.75 (×4) Å and 6 Mo at 3.40 (×2) and 3.46 (×4) Å.", "largest_moments_μB": ["Mo 0.47", "Mo 0.47", "Mo 0.42", "Mo 0.42", "Mo 0.09", "Mo 0.09", "Tl 0.07"], "Bader_charges_e": ["Tl +0.74"], "one_electron_levels_in_the_gap_eV": {"HSE06": ["0.05 (×2): up, filled, 70% on Mo, 29% on Se", "0.69: up, empty, 67% on Mo, 30% on Se", "1.54: up, empty, 73% on Mo, 27% on Se", "1.85: up, empty, 50% on Se, 40% on Mo, 10% on Tl", "0.77: down, empty, 65% on Mo, 32% on Se", "1.10: down, empty, 67% on Mo, 31% on Se", "1.23: down, empty, 70% on Mo, 25% on Se, 6% on Tl", "1.95 (×2): down, empty, 57% on Mo, 39% on Se"], "r²SCAN+rVV10 with spin–orbit coupling": ["0.05: filled", "0.24: empty", "0.35: empty", "0.61: empty", "0.69: empty", "1.08: empty", "1.35: empty", "1.42 (×2): empty"]}, "charge_correction_eV": 0.7, "nearest_atoms": ["Tl 0.00 0.00 -0.01", "Se 1.85 -1.07 1.70", "Se 1.86 -1.07 -1.70", "Se 0.05 2.16 -1.70", "Se -1.85 -1.13 -1.70", "Se 0.05 2.16 1.70", "Se -1.85 -1.13 1.70", "Mo -1.61 3.00 0.00", "Mo -3.40 -0.11 0.00", "Mo 1.76 -2.96 0.00", "Mo 3.45 -0.05 0.00", "Mo 1.74 2.99 0.00", "Mo -1.72 -3.00 0.00"], "next_states_found": [{"higher_by_eV": {"HSE06": 0.01}, "net_spin_μB": 0, "structure": "One Tl lies 0.05 Å sideways from a site of Mo, with 6 Se at 2.73 (×2) and 2.75 (×4) Å and 6 Mo at 3.40 (×2) and 3.46 (×4) Å. Its moments are opposed (a broken-symmetry state), so this isn't a true gap between multiplets."}, {"higher_by_eV": {"HSE06": 0.27}, "net_spin_μB": 4, "structure": "One Tl lies 0.07 Å sideways from a site of Mo, with 6 Se at 2.72 (×5) and 2.76 Å and 6 Mo at 3.37 (×2), 3.45 (×2) and 3.50 (×2) Å."}]}, {"charge": 0, "method": "HSE06", "net_spin_μB": 3, "structure": "One Tl lies on a site of Mo, with 6 Se at 2.74 Å and 6 Mo at 3.44 Å.", "largest_moments_μB": ["Mo 0.45", "Mo 0.45", "Mo 0.45", "Mo 0.45", "Mo 0.45", "Mo 0.45", "Mo 0.10"], "Bader_charges_e": ["Tl +0.76"], "one_electron_levels_in_the_gap_eV": {"HSE06": ["0.08: up, filled, 70% on Mo, 26% on Se", "0.16 (×2): up, filled, 66% on Mo, 32% on Se", "1.48: up, empty, 72% on Mo, 27% on Se", "1.91: up, empty, 47% on Se, 45% on Mo, 8% on Tl", "1.97 (×2): up, empty, 57% on Mo, 43% on Se", "1.27 (×2): down, empty, 65% on Mo, 33% on Se", "1.35: down, empty, 73% on Mo, 21% on Se, 6% on Tl"], "r²SCAN+rVV10 with spin–orbit coupling": ["0.07 (×2): filled", "0.16: filled", "0.74: empty", "0.79 (×2): empty", "1.08: empty", "1.42: empty"]}, "nearest_atoms": ["Tl 0.00 0.00 0.00", "Se 1.86 -1.07 1.70", "Se 1.86 -1.07 -1.70", "Se 0.00 2.15 -1.70", "Se 0.00 2.15 1.70", "Se -1.86 -1.07 1.70", "Se -1.86 -1.08 -1.70", "Mo 1.76 -2.95 0.00", "Mo 3.44 -0.05 0.00", "Mo 1.68 3.00 0.00", "Mo -1.76 -2.95 0.00", "Mo -1.67 3.00 0.00", "Mo -3.44 -0.05 0.00"], "next_states_found": [{"higher_by_eV": {"HSE06": 0.05}, "net_spin_μB": 1, "structure": "One Tl lies on a site of Mo, with 6 Se at 2.74 Å and 6 Mo at 3.44 (×4) and 3.45 (×2) Å. Its moments are opposed (a broken-symmetry state), so this isn't a true gap between multiplets."}]}, {"charge": -1, "method": "HSE06", "net_spin_μB": 2, "structure": "One Tl lies on a site of Mo, with 6 Se at 2.73 (×4) and 2.75 (×2) Å and 6 Mo at 3.42, 3.44 (×3) and 3.46 (×2) Å.", "largest_moments_μB": ["Mo 0.52", "Mo 0.51", "Mo 0.48", "Mo -0.48", "Mo 0.46", "Mo 0.36", "Mo 0.11"], "Bader_charges_e": ["Tl +0.78"], "one_electron_levels_in_the_gap_eV": {"HSE06": ["0.02: up, filled, 84% on Se, 12% on Mo", "0.06: up, filled, 84% on Se, 12% on Mo", "0.19: up, filled, 69% on Mo, 28% on Se", "0.24: up, filled, 65% on Mo, 34% on Se", "0.52: up, filled, 67% on Mo, 31% on Se", "1.64: up, empty, 68% on Mo, 31% on Se", "0.05: down, filled, 84% on Se, 12% on Mo", "0.12: down, filled, 84% on Se, 12% on Mo", "0.53: down, filled, 66% on Mo, 32% on Se", "1.36: down, empty, 70% on Mo, 26% on Se, 5% on Tl", "1.43: down, empty, 66% on Mo, 32% on Se"], "r²SCAN+rVV10 with spin–orbit coupling": ["0.02: filled", "0.05: filled", "0.16: filled", "0.24: filled", "0.53 (×2): filled", "0.86: empty", "0.90: empty", "1.21: empty"]}, "charge_correction_eV": 0.73, "nearest_atoms": ["Tl 0.00 0.00 0.01", "Se 1.84 -1.08 -1.69", "Se -1.83 -1.09 -1.69", "Se -1.84 -1.09 1.70", "Se 1.85 -1.08 1.70", "Se 0.02 2.17 1.70", "Se 0.02 2.16 -1.69", "Mo -3.42 -0.07 0.00", "Mo 3.44 -0.08 0.00", "Mo -1.66 3.01 0.00", "Mo 1.75 -2.98 0.00", "Mo -1.74 -2.98 0.00", "Mo 1.67 3.04 0.00"], "next_states_found": [{"higher_by_eV": {"HSE06": 0.03}, "net_spin_μB": 0, "structure": "One Tl lies on a site of Mo, with 6 Se at 2.72 (×4) and 2.75 (×2) Å and 6 Mo at 3.43 (×3), 3.46 (×2) and 3.47 Å. Its moments are opposed (a broken-symmetry state), so this isn't a true gap between multiplets."}, {"higher_by_eV": {"HSE06": 0.24}, "net_spin_μB": 4, "structure": "One Tl lies on a site of Mo, with 6 Se at 2.74 Å and 6 Mo at 3.47 Å."}]}, {"charge": -2, "method": "HSE06", "net_spin_μB": 1, "structure": "One Tl lies on a site of Mo, with 6 Se at 2.70 (×2) and 2.74 (×4) Å and 6 Mo at 3.44 (×2), 3.46 (×2) and 3.48 (×2) Å.", "largest_moments_μB": ["Mo 0.55", "Mo 0.55", "Mo -0.50", "Mo -0.50", "Mo 0.44", "Mo 0.44", "Mo 0.12"], "Bader_charges_e": ["Tl +0.79"], "one_electron_levels_in_the_gap_eV": {"HSE06": ["0.17 (×2): up, filled, 84% on Se, 12% on Mo", "0.31: up, filled, 64% on Mo, 34% on Se", "0.54: up, filled, 70% on Mo, 26% on Se", "0.60: up, filled, 67% on Mo, 32% on Se", "1.79: up, empty, 59% on Mo, 40% on Se", "0.13: down, filled, 84% on Se, 12% on Mo", "0.22: down, filled, 84% on Se, 11% on Mo", "0.47: down, filled, 66% on Mo, 33% on Se", "0.73: down, filled, 67% on Mo, 29% on Se", "1.55: down, empty, 67% on Mo, 31% on Se"], "r²SCAN+rVV10 with spin–orbit coupling": ["0.08 (×2): filled", "0.15 (×2): filled", "0.32: filled", "0.57 (×2): filled", "0.61: filled", "0.67: filled", "1.02: empty", "1.38: empty"]}, "charge_correction_eV": 2.92, "nearest_atoms": ["Tl 0.00 0.00 0.00", "Se 1.83 -1.05 1.69", "Se 1.83 -1.05 -1.69", "Se -0.01 2.16 1.68", "Se -0.01 2.16 -1.68", "Se -1.88 -1.08 1.68", "Se -1.88 -1.08 -1.68", "Mo 1.75 -2.96 0.00", "Mo 3.44 -0.04 0.00", "Mo 1.69 3.03 0.00", "Mo -1.78 -2.97 0.00", "Mo -1.66 3.06 0.00", "Mo -3.48 -0.09 0.00"], "next_states_found": [{"higher_by_eV": {"HSE06": 0.3}, "net_spin_μB": 3, "structure": "One Tl lies on a site of Mo, with 6 Se at 2.71 (×2), 2.73 (×2) and 2.76 (×2) Å and 6 Mo at 3.44, 3.46 (×2), 3.49 and 3.51 (×2) Å. Its moments are opposed (a broken-symmetry state), so this isn't a true gap between multiplets."}]}], "run_times": ["r²SCAN+rVV10 single point in our DFT code (48 atoms): 16 s on 4 vCPUs (AMD EPYC).", "r²SCAN+rVV10 rough relaxations of the search, up to eight in turn, in our DFT code, 20 runs (48 atoms): 62 to 2,590 s each on 4 vCPUs (AMD EPYC 9755).", "relaxations with a learned potential, and not DFT (48 atoms): 13 s on one shared H100.", "r²SCAN+rVV10 single point in our DFT code, 6 runs (108 atoms): 37 to 297 s each on 16 vCPUs (AMD EPYC, AMD EPYC 9755).", "r²SCAN+rVV10 relaxation in our DFT code, 13 runs (108 atoms): 149 to 586 s each on 16 vCPUs (AMD EPYC 9755, Intel Xeon Platinum 8488C).", "HSE06 single point in our DFT code (108 atoms): 18 s on one H200.", "HSE06 relaxation in our DFT code, 12 runs (108 atoms): 18 to 62 s each on one H100.", "HSE06 search for a lower electronic state in our DFT code, 4 runs (108 atoms): 48 to 57 s each on one H100.", "r²SCAN+rVV10 search for a lower electronic state in our DFT code, 6 runs (108 atoms): 569 to 2,577 s each on 16 vCPUs (AMD EPYC 9755).", "screened hybrid single point in our DFT code (108 atoms): 23 s on one H200.", "screened hybrid single point with a search for a lower electronic state in our DFT code, 4 runs (108 atoms): 112 to 145 s each on one H100.", "rev-vdW-DF2 single point in our DFT code (108 atoms): 30 s on 16 vCPUs (AMD EPYC).", "rev-vdW-DF2 relaxation with a search for a lower electronic state in our DFT code, 4 runs (108 atoms): 356 to 518 s each on 16 vCPUs (AMD EPYC 9755).", "r²SCAN+rVV10 spin–orbit single point in our DFT code (108 atoms): 14 s on one H200.", "r²SCAN+rVV10 spin–orbit single point with a search for a lower electronic state in our DFT code, 4 runs (108 atoms): 44 to 66 s each on one H100."]}